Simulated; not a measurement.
{"formula": "Zn2InAs2", "space_group": "P-3m1", "property": "Bader charges", "method": {"name": "r²SCAN, with Bader's analysis of the density", "program": "our DFT code", "known_error": "In our tests on over 100 crystals, our DFT code's and VASP's mean charges of an element differed by 0.01 e in the median, and by about 0.3 e at most, in perchlorates, where our DFT code's match a calculation with all the electrons."}, "notes": ["A Bader charge is not an oxidation state: in a salt it's usually smaller, and in an alloy it also counts how the atoms share the space.", "Our own script averages the atoms' charges, and gives any maximum of the density on a bond between two like atoms of a non-metal or metalloid to those atoms.", "Electrons between the atoms, as in an electride, count as an atom's unless the density has a maximum there."], "structure": {"cell": {"a": 4.114, "c": 7.078}, "sites": [["Zn", "2d", "1/3", "2/3", 0.3792], ["In", "1a", 0, 0, 0], ["As", "2d", "1/3", "2/3", 0.7472]], "relaxed_in": "r²SCAN", "starting_structure": "a calculated one from the Alexandria database"}, "values": {"mean_charges_e": {"Zn": 0.54, "In": 0.76, "As": -0.92}, "mean_basin_volumes_Å3": {"Zn": 15.1, "In": 21.4, "As": 26.1}}, "ground_state": {"method": "r²SCAN", "program": "our DFT code", "energy_above_hull_meV_per_atom": 90, "magnetic_order": "none"}, "run_times": {"this_property": ["Our DFT code, r²SCAN single point with Bader charges (5 atoms, 1,029 k-points): 15 s on 4 vCPUs (Intel Xeon)."]}}